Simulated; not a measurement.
{"formula": "Cu3VTe3S", "space_group": "R3m", "property": "refractive index and optical absorption", "method": {"name": "r²SCAN by independent particles, moved to HSE06's gap, without excitons, local fields, phonons or spin–orbit coupling", "program": "dft", "known_error": "In our tests on 54 crystals with direct gaps over 1.2 eV, it missed the refractive index measured below the gap by 3% on average, while Abbe numbers were about a quarter too high, and absorption near the edge was often only half the measured."}, "notes": ["If p, d or f levels of Te form a band edge, spin–orbit coupling mixes them, which can brighten a weak or forbidden transition, though not one that parity forbids, and can shrink the spread between polarisations.", "The onsets share the error of HSE06's gap. In our tests on nine compounds of Cu with an early transition metal, HSE06 was usually too wide, by 0.3 eV on average, and in two such oxides of Ag it was within 0.25.", "Coordinates of k are in the reciprocal axes of the conventional cell.", "The remaining notes are on the crystal's structure and ground state.", "r²SCAN puts Cu's and Ag's filled d levels too high, so such a compound's gap is typically 0.6 to 1.1 eV too narrow, and can close."], "values": {"refractive_index_at_long_wavelengths": 3.18, "electronic_permittivity": 10.1, "refractive_index_at_589_nm": 4.17, "refractive_index_at_589_nm_by_polarisation": {"across c": 4.12, "along c": 4.26}, "birefringence_at_long_wavelengths": 0.168, "birefringence_at_589_nm": 0.14, "abbe_number": null, "onset_of_direct_absorption_at_1_per_μm_eV": 1.69, "onset_above_band_gap_eV": 0.64, "onset_of_direct_absorption_at_10_per_μm_eV": 1.88, "direct_absorption_at_589_nm_per_μm": 36, "efficiency_of_an_ideal_solar_cell_0.5_μm_thick_by_direct_absorption_percent": 16.2}, "structure": {"cell": {"a": 8.055, "c": 10.308}, "sites": [["Cu", "9b", 0.1599, 0.8401, 0], ["V", "3a", 0, 0, 0.1677], ["Te", "9b", 0.1727, 0.8273, 0.2496], ["S", "3a", 0, 0, 0.9538]], "relaxed_in": "r²SCAN", "starting_structure": "a calculated one, made by putting other elements into a structure from the Materials Project or the Crystallography Open Database and relaxing it with the learned potential PET-OMat"}, "ground_state": {"method": "r²SCAN", "program": "dft", "energy_above_hull_meV_per_atom": 3, "magnetic_order": "none"}, "notes_on_the_results": {"notes": ["Every transition is moved up by 0.41 eV, which makes the least direct gap 1.50 eV, as in HSE06. The band gap in HSE06 is 1.05 eV, and without phonons nothing is absorbed between the two.", "The transition across r²SCAN's least direct gap, at a point near k = (0, 0.39, 1.11), is forbidden or nearly so: its Kane energy 2|p|²/m is under 0.01 eV. No transition at that point up to 3.0 eV higher has a mean Kane energy of 1 eV.", "Some polarisation reaches 1 per μm at 1.67 eV, and at 1.77 eV all of them do, a spread of 0.10 eV. By axis, it is first reached at 1.67 eV across c and 1.77 eV along c.", "Up to 9 eV, the mean ε₂, smoothed, has 6 peaks, of which the lowest in energy and the most prominent are 14 at 2.2 eV, 13 at 2.7 eV, 11 at 3.2 eV and 8.4 at 5.4 eV.", "Light of 589 nm lies above the direct gap, so the index there is the real part of a complex one, which we haven't tested and which can change fast with the wavelength. The mean index doesn't rise from 656 nm to 486, where it is 4.63 and 3.50, so it has no Abbe number.", "Sunlight (AM1.5G) offers 45.8 mA/cm² above the band gap of 1.05 eV, of which a film 500 nm thick on a mirror, with no reflection at its front, absorbs 23.9 by direct transitions. With only the radiative loss of a perfect absorber with that gap, a film's efficiency would be 16.2%. With so indirect a gap a real film also absorbs with a phonon's help, as silicon does, and could be far more efficient.", "Spin–orbit coupling, which is left out, narrows the band gap by 0.06 eV, but hardly changes the least direct one."]}, "run_times": {"this_property": ["HSE06 single point with band energies (8 atoms, 108 k-points, bands at 5 k-points): 52 s on 16 vCPUs (AMD EPYC).", "HSE06 single point (8 atoms, 108 k-points): 41 s on 16 vCPUs (AMD EPYC).", "r²SCAN single point with independent-particle optics, 2 runs (8 atoms, 196 k-points): 29 s (1 k-point for the optics, 18 empty bands) and 18 min (41 empty bands) on 4 vCPUs (AMD EPYC).", "Together these used 99 vCPU-minutes."]}}